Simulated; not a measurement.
{"material": "amorphous Al₆₁Ge₃₄B₅ oxide", "family": "silicate glasses and oxynitrides", "design": {"base": "Al", "second": "Ge", "second_percent": 34, "third": "B", "third_percent": 5, "fourth": null, "fourth_percent": 0, "nitrogen": 0}, "nominal_atomic_percent": {"Al": 22.85, "B": 1.87, "Ge": 12.73, "O": 62.55}, "method": "One cell of this glass, which learned potentials quenched from the melt and DFT then relaxed. One cell's values scatter about the glass's. Springs kept the hot anions from pairing. So fast a quench leaves more disorder than a real glass has, and the composition may really crystallise or unmix. VASP then calculated the cells in r²SCAN+rVV10 at one k-point, without spin. A cell counts as relaxed if no force is over 0.15 eV/Å. A learned potential proposes how the ions follow a strain or a field, and directions in which it slides are pinned. That can leave one cell's modulus a fifth too high. The moduli are Voigt's averages, an upper bound. Neighbours are counted within 1.32 times the cation's usual distance to its three nearest anions, and their means are over the cations. The mean bond length averages each kind of bond's median. The formation energy is from the elements' crystals and molecules, whose runs had their own cutoff and k-meshes, with no correction. The electrons' responses are plain r²SCAN's. The spectrum is of independent electrons on a finer mesh, with the empty bands raised by HSE06's shift. Tauc's line is fitted where α is 30,000 to 200,000 per cm, and no gap is given where it ends well below the cells' lowest transitions. The index is at 633 nm, from ε∞ in a finite field, with that spectrum's dispersion.", "check_against_measurements": {"summary": "Against measurements on dense films and bulk glasses of oxides and oxynitrides, this method's mean error, and its root-mean-square error in a change, were: density 1% low and 5% (45 cases); Young's modulus 18% low and 21% (29 cases); index 1% high and 3% (34 cases); dielectric constant κ 3% low and 37% (76 cases); Tauc gap 13% low and 23% (31 cases, and 1 with no value). Over amorphous materials of all sorts, they were 1% high and 2% for 50 bond lengths, and 1% high and 13% for 53 coordination numbers. No formation energy or thermal conductivity was compared.", "properties": {"density": {"bar": "met", "least_change_taken_as_resolved": "12%"}, "Young's modulus": {"bar": "missed, with an error in a change of 21% (23% among films), against a bar of 11% and 64% for predicting no change", "least_change_taken_as_resolved": "26%"}, "refractive index": {"bar": "missed, with an error in a change of 4.1% among films, against a bar of 3.5% and 19% for predicting no change", "least_change_taken_as_resolved": "7%"}, "dielectric constant κ": {"bar": "missed, with an error in a change of 37% (45% among films), against a bar of 15% and 90% for predicting no change", "least_change_taken_as_resolved": "45%"}, "Tauc gap": {"bar": "missed, with an error in a change of 23%, against a bar of 9% and 39% for predicting no change", "least_change_taken_as_resolved": "26%"}, "mean bond length": {"bar": "missed, with an error in a change of 2.7% among films, against a bar of 2% and 22% for predicting no change", "least_change_taken_as_resolved": "4%"}, "mean coordination number": {"bar": "missed, with an error in a change of 13% (15% among films), against a bar of 10% and 69% for predicting no change", "least_change_taken_as_resolved": "17%"}}}, "atoms_in_the_cell": {"Al": 22, "B": 2, "Ge": 13, "O": 62}, "density_g_per_cm3": 3.503, "youngs_modulus_gpa": 88.984, "mean_coordination": 4.405, "mean_bond_length_angstrom": 1.783, "formation_energy_ev_per_atom": -2.579, "static_dielectric_constant": 10.722, "refractive_index": 1.673, "tauc_gap_ev": 4.858, "bulk_modulus_gpa": 74.273, "shear_modulus_gpa": 34.216, "electronic_dielectric_constant": 2.751, "hse06_gap_between_levels_at_gamma_ev": 4.812, "failures": [], "structure_from_the_learned_potential": {"cubic_cell_side_angstrom": 10.666, "positions_angstrom": {"Al": [[6.789, 3.971, 4.734], [6.81, 0.058, 1.188], [9.678, 9.891, 0.624], [2.829, 1.177, 3.667], [7.185, 8.912, 6.261], [2.802, 4.44, 4.876], [5.677, 5.648, 6.445], [3.492, 5.706, 7.884], [9.74, 8.697, 8.063], [1.562, 0.869, 0.397], [4.049, 10.141, 0.092], [5.272, 2.565, 0.06], [1.723, 8.441, 1.013], [3.55, 1.048, 8.463], [7.494, 3.577, 8.071], [6.518, 1.117, 8.546], [1.241, 6.913, 6.232], [8.272, 10.477, 3.545], [10.429, 3.383, 6.607], [8.793, 0.842, 6.489], [0.442, 0.519, 8.641], [0.814, 9.217, 3.453]], "B": [[7.779, 9.841, 9.25], [1.918, 2.694, 7.2]], "Ge": [[9.634, 5.597, 8.589], [6.336, 7.158, 3.712], [3.512, 6.859, 2.782], [9.475, 8.008, 4.801], [10.511, 5.229, 4.248], [4.462, 10.471, 6.188], [1.503, 5.611, 10.344], [9.455, 2.664, 3.816], [2.531, 8.81, 8.289], [5.702, 7.717, 0.836], [6.902, 6.652, 8.64], [5.562, 1.606, 2.965], [2.778, 3.614, 1.872]], "O": [[1.788, 2.302, 1.258], [3.534, 5.234, 3.338], [7.322, 9.694, 7.983], [8.959, 9.325, 9.71], [10.467, 5.275, 10.1], [6.258, 2.767, 9.256], [2.959, 10.211, 7.204], [7.794, 1.825, 7.563], [7.639, 5.105, 9.05], [9.684, 2.112, 5.555], [3.952, 0.879, 4.987], [5.115, 0.742, 7.582], [6.436, 7.707, 9.951], [4.285, 3.639, 0.974], [5.454, 9.499, 0.971], [1.605, 3.558, 6.156], [1.549, 0.07, 3.628], [3.828, 9.016, 9.41], [0.822, 9.176, 8.508], [7.113, 0.151, 9.987], [4.099, 7.062, 1.093], [6.699, 4.147, 6.526], [0.718, 2.124, 7.674], [9.379, 3.907, 7.976], [7.873, 10.535, 5.39], [2.484, 10.039, 0.852], [10.577, 0.526, 10.461], [2.086, 7.902, 2.696], [1.697, 7.355, 10.35], [2.692, 7.314, 7.297], [6.186, 5.672, 4.639], [5.192, 5.84, 8.245], [7.518, 8.169, 4.492], [4.702, 7.792, 3.699], [8.773, 7.173, 8.666], [6.542, 0.149, 3.09], [9.005, 8.346, 6.443], [0.202, 6.445, 7.541], [3.887, 5.159, 6.188], [9.778, 4.762, 5.713], [5.621, 2.879, 4.09], [2.474, 4.981, 9.052], [9.713, 9.433, 3.832], [9.637, 6.63, 3.686], [6.792, 7.029, 2.019], [0.094, 3.769, 3.31], [4.454, 1.068, 10.075], [8.153, 3.787, 3.745], [1.488, 5.742, 4.875], [6.333, 1.811, 1.284], [5.441, 9.127, 5.959], [2.691, 3.025, 3.652], [3.153, 2.497, 7.609], [9.178, 1.235, 2.974], [1.903, 5.079, 1.31], [9.819, 10.602, 7.585], [0.199, 9.049, 1.585], [0.672, 8.19, 5.147], [8.278, 9.93, 1.637], [4.025, 1.079, 2.363], [2.066, 0.745, 9.35], [6.734, 7.104, 6.908]]}}, "structure_relaxed_by_dft": {"cubic_cell_side_angstrom": 10.654, "positions_angstrom": {"Al": [[6.779, 3.961, 4.732], [6.8, 0.063, 1.198], [9.659, 9.886, 0.627], [2.821, 1.164, 3.667], [7.183, 8.901, 6.253], [2.807, 4.415, 4.878], [5.677, 5.646, 6.437], [3.496, 5.688, 7.881], [9.714, 8.719, 8.057], [1.552, 0.896, 0.403], [4.042, 10.155, 0.12], [5.276, 2.578, 0.07], [1.714, 8.444, 1.0], [3.545, 1.047, 8.461], [7.497, 3.568, 8.06], [6.507, 1.119, 8.542], [1.252, 6.893, 6.223], [8.262, 10.448, 3.537], [10.419, 3.385, 6.586], [8.784, 0.849, 6.471], [0.439, 0.526, 8.632], [0.807, 9.191, 3.45]], "B": [[7.755, 9.82, 9.248], [1.918, 2.693, 7.197]], "Ge": [[9.623, 5.588, 8.576], [6.311, 7.151, 3.71], [3.487, 6.829, 2.758], [9.46, 7.982, 4.793], [10.513, 5.223, 4.215], [4.452, 10.444, 6.192], [1.498, 5.619, 10.329], [9.446, 2.651, 3.786], [2.524, 8.782, 8.318], [5.689, 7.714, 0.827], [6.907, 6.657, 8.622], [5.544, 1.597, 2.982], [2.789, 3.651, 1.894]], "O": [[1.804, 2.343, 1.234], [3.53, 5.191, 3.312], [7.304, 9.68, 7.975], [8.943, 9.316, 9.708], [10.452, 5.271, 10.098], [6.269, 2.773, 9.254], [2.956, 10.186, 7.216], [7.777, 1.819, 7.544], [7.65, 5.106, 9.028], [9.682, 2.105, 5.534], [3.945, 0.862, 4.985], [5.106, 0.745, 7.577], [6.451, 7.719, 9.939], [4.297, 3.659, 0.988], [5.444, 9.497, 0.981], [1.603, 3.566, 6.155], [1.545, 0.057, 3.624], [3.831, 9.023, 9.427], [0.811, 9.176, 8.493], [7.092, 0.153, 9.982], [4.081, 7.057, 1.072], [6.7, 4.145, 6.521], [0.715, 2.116, 7.66], [9.371, 3.891, 7.952], [7.864, 10.524, 5.38], [2.466, 10.044, 0.852], [10.558, 0.534, 10.456], [2.066, 7.882, 2.678], [1.702, 7.375, 10.303], [2.699, 7.296, 7.302], [6.179, 5.661, 4.635], [5.195, 5.843, 8.238], [7.508, 8.155, 4.484], [4.664, 7.769, 3.698], [8.779, 7.18, 8.643], [6.533, 0.141, 3.101], [9.002, 8.347, 6.435], [0.232, 6.383, 7.527], [3.888, 5.146, 6.181], [9.764, 4.756, 5.679], [5.594, 2.872, 4.113], [2.486, 4.963, 9.057], [9.699, 9.412, 3.826], [9.627, 6.618, 3.655], [6.771, 7.011, 2.016], [0.097, 3.758, 3.271], [4.451, 1.083, 10.069], [8.126, 3.754, 3.722], [1.503, 5.728, 4.855], [6.32, 1.807, 1.298], [5.438, 9.102, 5.951], [2.682, 3.004, 3.668], [3.155, 2.504, 7.615], [9.178, 1.211, 2.951], [1.909, 5.127, 1.323], [9.797, 10.604, 7.579], [0.191, 9.039, 1.58], [0.679, 8.165, 5.134], [8.258, 9.904, 1.637], [4.015, 1.056, 2.36], [2.06, 0.753, 9.346], [6.737, 7.102, 6.886]]}}, "run_times": ["melt and quench on the learned potential PET-MAD-S 1.6 (with VASP's single points, to correct its pressure), 6 runs (96 to 104 atoms): 7,726 to 10,232 s each on 4 vCPUs (AMD EPYC).", "r²SCAN+rVV10 relaxation in VASP, 6 runs (96 to 104 atoms): 420 to 774 s each on 16 vCPUs (AMD EPYC, Intel Xeon).", "r²SCAN response to a field in VASP, 4 runs (96 to 104 atoms): 414 to 2,269 s each on 16 vCPUs (AMD EPYC, Intel Xeon).", "r²SCAN+rVV10 force constants in VASP, 4 runs (96 to 104 atoms): 928 to 1,164 s each on 16 vCPUs (AMD EPYC).", "r²SCAN+rVV10 elastic constants in VASP, 6 runs (96 to 104 atoms): 1,244 to 1,826 s each on 16 vCPUs (AMD EPYC, Intel Xeon).", "HSE06 levels in VASP, 4 runs (96 to 104 atoms): 101 to 277 s each on 16 vCPUs (AMD EPYC, Intel Xeon).", "r²SCAN optical spectrum in VASP, 4 runs (96 to 104 atoms): 363 to 626 s each on 16 vCPUs (AMD EPYC, Intel Xeon)."]}